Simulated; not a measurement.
{"formula": "KPdCl2F", "space_group": "P4/mmm", "property": "relaxed structure and formation energy", "method": {"name": "r²SCAN", "program": "dft", "known_error": "On oxides and halides in our tests, it missed measured formation enthalpies by 0.07 eV per atom and volumes by 1% on average. Its competing phases and elements may have used any of our builds. Put on one zero, their energies agreed within 0.13 meV per atom in nine of ten, but about one magnetic run in fifty ended in another state."}, "notes": ["A learned potential took the relaxation's first steps, and DFT finished it. No distortion of lower symmetry was looked for, except any that an order of spins or orbitals brings, so the crystal may be unstable against one.", "The hull is built from a list of measured and predicted phases of these elements, in the same method. Most of those were relaxed by a learned potential and then loosely by DFT, which in a few left the potential's cell as it was.", "In our tests the cohesive energies of 22 transition metals missed by 0.4 eV per atom on average, and a compound carries its elements' errors in proportion.", "The formation energy is relative to bcc K, fcc Pd (ferromagnetic in r²SCAN, unlike the real metal; the moments lower that metal by about 10 meV per Pd atom), Cl₂ molecules and F₂ molecules.", "Our list of phases has no other structure of this formula, so none was compared.", "Its gap is called direct or indirect in the zone of the magnetic cell, which is twice as large as the crystal's primitive cell and folds its bands.", "r²SCAN can choose the wrong magnetic order, or give one to a crystal that really has none."], "caution": "Some of these results are doubtful; see the notes after them.", "structure": {"cell": {"a": 4.962, "c": 4.248}, "sites": [["K", "1a", 0, 0, 0], ["Pd", "1d", 0.5, 0.5, 0.5], ["Cl", "2e", 0, 0.5, 0.5], ["F", "1c", 0.5, 0.5, 0]], "relaxed_in": "r²SCAN", "before_relaxation": {"source": "a calculated one from the Alexandria database", "space_group": "P4/mmm", "cell": {"a": 4.99, "c": 4.296}, "sites": [["K", "1a", 0, 0, 0], ["Pd", "1d", 0.5, 0.5, 0.5], ["Cl", "2e", 0, 0.5, 0.5], ["F", "1c", 0.5, 0.5, 0]]}}, "values": {"formation_energy_eV_per_atom": -1.567, "energy_above_hull_meV_per_atom": 37, "cohesive_energy_eV_per_atom": 3.25, "band_gap_eV": 0.76, "gap_is_direct": false, "least_direct_gap_eV": 1.12, "density_g_per_cm3": 3.74, "volume_Å3_per_atom": 20.92, "magnetic_order": "antiferromagnetic", "kind_of_order_is_decided_in_this_method": true, "net_moment_μB_per_formula_unit": 0.0, "dimensions_of_bonding": 3, "is_polar": false, "nearest_neighbours_Å": {"Pd–F": 2.12, "Pd–Cl": 2.48, "K–Cl": 3.27}, "neighbours": {"K": "8 Cl at 3.27 Å [KCl₈ cube]", "Pd": "2 F at 2.12 Å (180° apart) and 4 Cl at 2.48 Å [PdF₂Cl₄ octahedron]", "Cl": "2 Pd at 2.48 Å (180° apart) and 4 K at 3.27 Å", "F": "2 Pd at 2.12 Å (180° apart)"}, "shortest_distances_of_other_pairs_Å": {"K–F": 3.51}, "lowest_mixture_of_other_formulas": [{"formula": "K2PdCl4", "space_group": "P4/mmm", "share_of_atoms": 0.35, "formation_energy_eV_per_atom": -1.623, "structure_is_from": "the Materials Project"}, {"formula": "K2PdF4", "space_group": "C2/m", "share_of_atoms": 0.35, "formation_energy_eV_per_atom": -2.387, "structure_is_from": "the Materials Project"}, {"formula": "PdCl2", "space_group": "R-3", "share_of_atoms": 0.3, "formation_energy_eV_per_atom": -0.67, "structure_is_from": "the Materials Project"}], "energy_above_that_mixture_meV_per_atom": 37}, "notes_on_the_results": {"notes": ["Through its 4 Cl and 2 F, Pd shares corners with 6 Pd (Pd–F/Cl–Pd 180°). That count leaves out K.", "Without a U, the gap in r²SCAN of a compound with moments on an open d shell can be several times too narrow."]}, "run_times": {"relaxation_and_ground_state": ["The learned potential PET-MAD, first guess at the structure, which DFT may not use (5 atoms): 8 s on 4 vCPUs (AMD EPYC).", "r²SCAN single point, 15 runs: from 6 s (5 atoms, 160 k-points, light settings) to 23 s (10 atoms, 192 k-points, spin-polarised) on 4 vCPUs (Intel Xeon), summing to 2.9 min.", "r²SCAN relaxation, 8 runs (5 atoms): from 21 s (784 k-points, 4 steps) to 30 s (360 k-points, spin-polarised, 5 steps) on 4 vCPUs (Intel Xeon), summing to 3.2 min.", "r²SCAN relaxation (10 atoms, 5×5×5 k-mesh, spin-polarised, 5 steps): 11 s on 16 vCPUs (Intel Xeon).", "r²SCAN relaxation, 4 runs: from 22 s (5 atoms, 360 k-points, spin-polarised, 2 steps) to 38 s (10 atoms, 5×5×5 k-mesh, spin-polarised, 5 steps) on 16 vCPUs (Intel Xeon), summing to 1.9 min.", "r²SCAN single point, 5 runs: from 13 s (5 atoms, 784 k-points, spin-polarised) to 36 s (10 atoms, 192 k-points, spin-polarised) on 16 vCPUs, summing to 1.8 min.", "r²SCAN single point with band energies (10 atoms, 192 k-points, bands at 59 k-points, spin-polarised): 10 s on 16 vCPUs (Intel Xeon).", "r²SCAN single point with band energies (10 atoms, 192 k-points, bands at 9 k-points, spin-polarised): 22 s on 4 vCPUs (Intel Xeon).", "Together these used 91 vCPU-minutes."]}}